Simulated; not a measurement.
{"step": "Ir(EtCp)(chd)* → Ir(cyclo[C(CHCH3)CHCHCHCH])(chd)* + H*", "covered_by": "O*, 12 in the cell, or 7.4 a nm²", "abbreviations": {"EtCp": "ethylcyclopentadienyl, C7H9", "chd": "1,3-cyclohexadiene, C6H8"}, "face": "Ir(111)", "about": "Part of a network of reactions for the thermal atomic layer deposition of Ir on itself. The slab was cut from the crystal at rev-vdW-DF2's lattice (a = 3.859 Å), and is 11.1 Å thick, with its lowest 67% of atoms held. In rev-vdW-DF2's tests of this slab with Cl, CO and an adatom, a finer k-mesh than the energies' moved an energy of adsorption by up to 0.02 eV (1.0%), a wider cell (where the site was the same) by 0.05 eV (2.3%), and more held layers by 0.06 eV (2.9%), where the percentages are of those energies' mean size.", "method": "Plane-wave PAW DFT in our DFT code. rev-vdW-DF2 made the structures and vibrations, from starts that learned potentials proposed, and r²SCAN+rVV10, optB88-vdW and RPBE are single points on those structures. optB88-vdW is close kin to rev-vdW-DF2, so their agreement shows little. RPBE has no dispersion, so it binds large fragments too weakly, to the slab and to each other. A star marks what is adsorbed. Energies are electronic, with no zero-point energy unless they say so. PET-MAD ran with D3 dispersion. The slab is Ir150, with its lowest 100 atoms held, in a cell of 1.61 nm² by 32.5 Å, with a dipole correction. Its k-mesh is 2×2 shifted for structures and 3×3 shifted for energies, which are extrapolated from a Gaussian smearing of 0.2 eV. Each energy had a search for lower electronic states. rev-vdW-DF2's also tested for a magnet, and the other methods have spin only where it found one. In a bond or a structure the slab's atoms are marked (s) and the layer's (l), and z is from the slab's highest atom under the layer alone. Atoms count as bonded within 1.22 times the sum of their covalent radii plus 0.1 Å, and hollows of different stacking aren't told apart. Wavenumbers are with the slab held still, so by the reduced mass the stretch of a bond to one of its atoms is too low, by up to about half where that atom is much the lighter. The layer is held still too, so the stretch of a heavy atom's bond to one of its light atoms can be several times too low. The layer's copies are spectators, and whatever the equation names is added to them. Every structure has that same count, which stay whole on the slab but are arranged anew, and its energy is taken against the layer alone, as its own search arranged it, which needn't be the lowest way. What is added can squeeze the spectators into the rest of a small cell, which can cost more than on a wide face at this coverage. Only a metal atom that is added, bare or in a complex, may bond to spectators, and not if one of its ligands is their like. Any other bond to one counts as another species, and so as another step. Whether such a layer would form, or last at a process's temperature, isn't tested here. Each reactant and product is at its lowest found, in a cell of its own with the whole layer. But Ir(EtCp)(chd)* was sought by landing the free molecule, so a lower form may lie behind a barrier. A path may pass through such a form, and the values still count from the given one.", "the_layer_alone_in_rev-vdW-DF2": {"copies_by_their_bonds": {"O to 3 Ir": 12}}, "search": "The learned potential PET-MAD began 18 scans and 40 guesses with the bonds half made, tried tops in 64 further arrangements of the spectators, and refined the lowest. DFT tried 3 of its lowest paths, and a lower one may exist. Moves between sites, of the spectators too, are taken to be faster than the step.", "known_errors": ["Against 15 barriers of small molecules on Ru, Rh, Ir and NiAl, derived from measurements (three are those of functionals that match molecular beams, one of them RPBE), the mean absolute error was 0.41 eV (46% of the mean size) in rev-vdW-DF2, 0.50 (55%) in r²SCAN+rVV10, 0.35 (39%) in optB88-vdW and 0.16 (18%) in RPBE. On average rev-vdW-DF2 put the 7 from the gas 0.56 eV (77%) too low, the 5 splittings on the surface 0.29 eV (31%) too low and the 3 recombinations 0.28 eV (22%) too high. In rev-vdW-DF2, 29 differences between them of over 0.2 eV (0.87 on average) were 58% off, and 86% had the right sign. So rev-vdW-DF2 missed our pass mark (0.2 eV and 25%, with differences under 50% off and 85% right in sign). RPBE met it. Trends between faces are barely tested. No measured case had a halogen, a precursor or a large ligand, or was on Mo or a silicide.", "In all 26 whole reactions that were checked against tabulated enthalpies (of metal halides, carbonyls and RuO₄), all four methods put the way from the gaseous precursor to the film too far uphill, by a mean 1.6 to 1.9 eV a molecule (47% to 57% of the mean size). Their spread doesn't show this error, and how it's shared among the steps is unknown.", "That check is of clean faces. Among spectators only two values were checked, water's binding among O on Ru and CO's barrier to burning among O on Rh (with 0.44 of a layer, against the measured 0.5), and the mean absolute error was 0.18 eV (20% of the mean size) in rev-vdW-DF2, 0.33 (37%) in r²SCAN+rVV10, 0.18 (21%) in optB88-vdW and 0.27 (30%) in RPBE. These are too few for a pass.", "A lower arrangement may exist. A fragment that is no step's reactant has seldom had such a start.", "Of 161 random states and tops on covered faces, a search twice as long from another seed found one lower by over 0.1 eV for 29 (18%), by 1.12 eV at most, and only a higher one for 25. It found one for 1 of the 2 that had none.", "In 14 random cases with no spin in the narrower cells, VASP's r²SCAN+rVV10 gave the saddles' heights over their two ends within 0.008 eV of this program's on average (1.0% of their mean size), and 0.04 eV at worst."], "outcome": "The top is a saddle that was converged on DFT's forces, with a negative curvature along its mode. DFT relaxations from its two sides gave the structures before and after it. Those could stop at 0.05 eV/Å, so either may be a shelf and no true minimum.", "top_above_the_reactants_eV": {"covered": {"rev-vdW-DF2": 1.0, "r²SCAN+rVV10": 0.86, "optB88-vdW": 1.19, "RPBE": 1.69, "range": "0.83 eV, 70% of their mean size (0.33 eV without RPBE)"}, "clean": {"rev-vdW-DF2": 0.61, "r²SCAN+rVV10": 0.62, "optB88-vdW": 0.73, "RPBE": 0.77}}, "top_above_the_free_molecule_eV": {"covered": {"rev-vdW-DF2": -0.19, "r²SCAN+rVV10": -0.54, "optB88-vdW": -0.26, "RPBE": 1.86, "range": "2.40 eV, 337% of their mean size (0.35 eV without RPBE)", "signs": "differ, but only by RPBE's"}, "clean": {"rev-vdW-DF2": -0.68, "r²SCAN+rVV10": -1.09, "optB88-vdW": -0.66, "RPBE": 1.32}}, "rise_of_the_top_from_the_clean_face_eV": {"rev-vdW-DF2": 0.49, "r²SCAN+rVV10": 0.54, "optB88-vdW": 0.4, "RPBE": 0.54, "range": "0.14 eV, 28% of their mean size (0.14 eV without RPBE)", "signs": "agree"}, "rates": {"about": "By transition-state theory, at kT/h over the highest in free energy of the top and the two sides, with no tunnelling, diffusion or count of equivalent paths. Where two fragments meet, a constant is per site, and is to be multiplied by both coverages. The adsorbate's atoms vibrate harmonically on a rigid slab, with imaginary modes and those under 50 cm⁻¹ raised to that, which understates the entropy of what is loosely bound. They leave out the layer's own vibrations and the entropy of its arrangements. The products apart have no energy here, so no rise to them is counted.", "°C": [200, 300, 400], "forward": {"rev-vdW-DF2_zero_point_change_to_the_top_eV": -0.16, "rev-vdW-DF2_prefactor_over_the_top_at_300_°C_per_s": "7.6e+11", "log10_rate_constant_per_s": {"rev-vdW-DF2": [2.8, 4.4, 5.6], "r²SCAN+rVV10": [4.4, 5.7, 6.7], "optB88-vdW": [0.8, 2.8, 4.2], "RPBE": [-4.5, -1.6, 0.4], "range": [8.9, 7.3, 6.3], "range_without_RPBE": [3.6, 2.9, 2.5]}}, "from_the_gas": {"about": "Of an ideal gas that is trapped at every collision, and then either leaves or takes this step, on 15 sites a nm². It assumes a free way to where the path begins, which may be a ready hole in the layer, so the real chance may be orders of magnitude lower.", "collisions_per_site_and_s_at_10_Pa": [4200.0, 3800.0, 3500.0], "log10_chance_per_collision_if_the_way_in_is_free": {"rev-vdW-DF2": [-2.7, -3.1, -3.3], "r²SCAN+rVV10": [0.0, -0.3, -0.7], "optB88-vdW": [-1.9, -2.4, -2.8], "RPBE": [-24.4, -21.1, -18.6], "range": [24.4, 20.8, 17.9], "range_without_RPBE": [2.7, 2.8, 2.6]}}}, "in_rev-vdW-DF2": {"apart": {"Ir(EtCp)(chd)*": "no bond to the slab"}, "along_the_path": {"before": {"eV_against_the_top_on_the_structures_mesh": -0.65, "parting_C6–H8_Å": 1.12, "bonded": "C to 1 Ir"}, "top": {"eV_against_the_top_on_the_structures_mesh": 0.0, "parting_C6–H8_Å": 1.85, "bonded": "H to 1 Ir; C to 1 Ir (×2)"}, "after": {"eV_against_the_top_on_the_structures_mesh": -0.25, "parting_C6–H8_Å": 2.77, "bonded": "H to 1 Ir; C to 1 Ir (×2)"}}, "at_the_top": {"bonds_to_the_slab_Å": {"H8–Ir(s)": [1.63], "C10–Ir(s)": [2.21], "C12–Ir(s)": [2.24]}, "own_bonds_Å": {"C2–C6": 1.49, "Ir1–C9": 2.25, "C6–C9": 1.39, "C9–C10": 1.5, "C10–C12": 1.52, "Ir1–C14": 2.22, "C12–C14": 1.48, "Ir1–C16": 2.18, "C9–C16": 1.46, "C14–C16": 1.41, "Ir1–C18": 2.14, "Ir1–C20": 2.14, "C18–C20": 1.43, "Ir1–C22": 2.13, "C20–C22": 1.44, "C22–C24": 1.52, "C24–C27": 1.54, "Ir1–C30": 2.1, "C18–C30": 1.46, "C27–C30": 1.52}, "bader_charge_e": 0.46, "bader_charges_e": {"Ir1": 0.5, "C2": 0.03, "C6": -0.01, "C9": -0.08, "C10": -0.12, "C12": -0.14, "C14": -0.1, "C16": -0.09, "C18": -0.1, "C20": -0.09, "C22": -0.06, "C24": 0.06, "C27": 0.06, "C30": -0.05}, "work_function_eV": {"the_layer_alone": 6.26, "with_it": 4.24}, "wavenumbers_cm-1": "184i 27 33 41 57 68 78 87 130 136 148 161 191 227 245 318 360 389 405 429 443 450 474 508 525 560 574 609 621 657 760 782 821 822 830 836 844 846 861 866 902 914 928 941 943 967 991 995 999 1006 1024 1054 1059 1084 1087 1122 1166 1169 1203 1223 1236 1237 1278 1297 1313 1352 1364 1371 1381 1395 1407 1410 1427 1430 1445 1509 1795 2912 2920 2925 2967 2970 2978 2986 2993 3029 3030 3048 3049 3083 3101 3121 3149", "to_the_nearest_spectators_Å": ["H13–O(l) 2.32", "H15–O(l) 2.48", "H11–O(l) 2.53"], "structure_Å": "Ir1 0.00 0.00 4.53; C2 0.96 -3.70 3.99; H3 0.92 -4.72 3.58; H4 0.64 -3.77 5.04; H5 2.00 -3.36 3.96; C6 0.05 -2.80 3.22; H7 -0.97 -3.15 3.05; H8 0.41 -3.45 1.53; C9 0.33 -1.48 2.86; C10 -0.60 -0.61 2.07; H11 -1.66 -0.65 2.38; C12 0.05 0.76 2.10; H13 -0.59 1.63 2.31; C14 1.31 0.62 2.84; H15 2.04 1.42 2.96; C16 1.54 -0.73 3.17; H17 2.48 -1.15 3.53; C18 -1.20 -0.20 6.28; H19 -2.15 -0.74 6.28; C20 -1.11 1.18 5.93; H21 -1.98 1.74 5.60; C22 0.24 1.67 5.83; H23 0.36 2.65 5.35; C24 1.27 1.33 6.89; H25 1.12 1.99 7.77; H26 2.27 1.56 6.50; C27 1.17 -0.15 7.28; H28 2.13 -0.67 7.11; H29 0.93 -0.28 8.35; C30 0.10 -0.84 6.45; H31 0.10 -1.93 6.49; Ir(s) 0.49 -3.47 -0.10; Ir(s) -0.83 -1.12 -0.06; Ir(s) 0.51 1.20 -0.05; O(l) -2.26 2.83 1.24; O(l) 3.21 2.82 1.29; O(l) -3.61 0.49 1.24"}}, "notes": ["Ir(EtCp)(chd)* is bound differently on the clean face (C to 1 Ir), so the two faces' values are of unlike states.", "In RPBE the reactant lies above the free molecule at this structure, so barriers and rates from that state mean little there."], "doubts": ["The barrier to getting through the layer from the gas has no estimate here, and may be what limits this step.", "Some of these results are doubtful; see the notes after them."], "notes_on_the_results": {"doubts": ["Ir(EtCp)(chd)* has no bond to the surface, but a Bader charge of +0.50 e in rev-vdW-DF2. The energy of such a transfer of charge depends on the cell's area, and these functionals tend to overstate it.", "In rev-vdW-DF2 1 of 5 starts of Ir(EtCp)(chd)* didn't stay as they were. The lowest of those became IrH(cyclo[CCHCH2CH2CHCH])(EtCp)*, 0.23 eV below the given state, which may be short-lived."]}, "run_times": ["a search for a fragment's layers with the learned potential PET-MAD (179 atoms): 2,130 s on 16 vCPUs (AMD EPYC).", "anneals by molecular dynamics, and relaxations with a learned potential, and not DFT (162 atoms): 146 s on one shared H100.", "relaxations with a learned potential, and not DFT (162 atoms): 1 s on one shared H100.", "rev-vdW-DF2 relaxation of a slab in our DFT code, 4 runs (162 atoms): 179 to 242 s each on 16 vCPUs (AMD EPYC).", "a run of our DFT code that needed more memory, 3 runs (162 to 193 atoms): 199 to 927 s each on 16 vCPUs (AMD EPYC, Intel Xeon).", "rev-vdW-DF2 single point on a slab in our DFT code, with a search for lower electronic states, 3 runs (162 to 193 atoms): 723 to 1,688 s each on 32 vCPUs (AMD EPYC, Intel Xeon).", "a search for a fragment's poses with the learned potential PET-MAD (181 atoms): 1,815 s on 16 vCPUs (AMD EPYC).", "a search for a step's saddles with the learned potential PET-MAD, 2 runs (181 to 193 atoms): 2,364 to 2,699 s each on 16 vCPUs (AMD EPYC).", "a search for a fragment's poses among spectators with the learned potential PET-MAD (193 atoms): 830 s on 16 vCPUs (Intel Xeon).", "rev-vdW-DF2 search for a saddle and its ends in our DFT code, with the learned potential PET-MAD choosing the steps (193 atoms): 5,571 s on 16 vCPUs (AMD EPYC).", "r²SCAN+rVV10 single point on a slab in our DFT code, with a search for lower electronic states, 2 runs (162 to 193 atoms): 968 to 1,235 s each on 16 vCPUs (AMD EPYC, Intel Xeon).", "optB88-vdW single point on a slab in our DFT code, with a search for lower electronic states, 2 runs (162 to 193 atoms): 267 to 606 s each on 16 vCPUs (AMD EPYC, Intel Xeon).", "RPBE single point on a slab in our DFT code, with a search for lower electronic states, 2 runs (162 to 193 atoms): 201 to 532 s each on 16 vCPUs (AMD EPYC, Intel Xeon).", "rev-vdW-DF2 single point on a slab in our DFT code, with a search for lower electronic states (162 atoms): 91 s on 16 vCPUs (AMD EPYC).", "rev-vdW-DF2 force constants of an adsorbate by finite differences in our DFT code, 6 runs (193 atoms): 2,201 to 5,452 s each on 16 vCPUs (AMD EPYC, Intel Xeon)."]}